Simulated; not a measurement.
{"formula": "CH3LiO3", "space_group": "Pna2_1", "property": "refractive index and optical absorption", "method": {"name": "r²SCAN+rVV10 by independent particles, moved to HSE06's gap, without excitons, local fields, phonons or spin–orbit coupling", "program": "dft", "known_error": "In our tests on 54 crystals with direct gaps over 1.2 eV, it missed the refractive index measured below the gap by 3% on average, while Abbe numbers were about a quarter too high, and absorption near the edge was often only half the measured."}, "notes": ["Local fields would lower the index and the absorption most for light polarised perpendicular to its chains.", "The onsets share the error of HSE06's gap. In our tests on 19 crystals other than halides to which it gave over 6 eV, HSE06 missed the measured gap, mostly an edge of absorption, by 0.65 eV on average, and was usually too narrow.", "The remaining notes are on the crystal's structure and ground state.", "The gap in r²SCAN+rVV10 is typically 20 to 30% too narrow, by our tests."], "structure": {"cell": {"a": 9.917, "b": 6.206, "c": 4.759}, "sites": [["Li", "4a", 0.0515, 0.114, 0], ["H", "4a", 0.0196, 0.5197, 0.3843], ["H", "4a", 0.1275, 0.6038, 0.6046], ["H", "4a", 0.2087, 0.6482, 0.1068], ["C", "4a", 0.2008, 0.1083, 0.4821], ["O", "4a", 0.0301, 0.6055, 0.5561], ["O", "4a", 0.0917, 0.0815, 0.6115], ["O", "4a", 0.2142, 0.0943, 0.2199]], "relaxed_in": "r²SCAN+rVV10", "starting_structure": "a calculated one from the Materials Project"}, "values": {"refractive_index_at_long_wavelengths": 1.49, "electronic_permittivity": 2.22, "refractive_index_at_589_nm": 1.5, "refractive_index_at_589_nm_by_polarisation": {"along a": 1.53, "along b": 1.39, "along c": 1.58}, "birefringence_at_long_wavelengths": 0.175, "birefringence_at_589_nm": 0.183, "abbe_number": 64, "onset_of_direct_absorption_at_1_per_μm_eV": 7.27, "onset_above_band_gap_eV": 0.05, "onset_of_direct_absorption_at_10_per_μm_eV": 7.65, "direct_absorption_at_589_nm_per_μm": 0, "efficiency_of_an_ideal_solar_cell_0.5_μm_thick_by_direct_absorption_percent": 0.0}, "ground_state": {"method": "r²SCAN+rVV10", "program": "dft", "energy_above_hull_meV_per_atom": 68, "magnetic_order": "none"}, "notes_on_the_results": {"notes": ["Every transition is moved up by 1.37 eV, which makes the least direct gap 7.25 eV, as in HSE06. The band gap in HSE06 is 7.22 eV, and without phonons nothing is absorbed between the two.", "The transition across r²SCAN+rVV10's least direct gap, at Γ, is forbidden or nearly so: its Kane energy 2|p|²/m is under 0.01 eV. The first transition at that point whose mean Kane energy is 1 eV or more lies 0.48 eV higher.", "Some polarisation reaches 1 per μm at 7.25 eV, and at 7.48 eV all of them do, a spread of 0.23 eV. By axis, it is first reached at 7.25 eV along a, 7.48 eV along b and 7.38 eV along c.", "Up to 14 eV, the mean ε₂, smoothed, has peaks of 2.9 at 8.2 eV, 1.4 at 10.7 eV, 2.0 at 11.7 eV and 1.3 at 12.6 eV."]}, "run_times": {"this_property": ["HSE06 single point with band energies (32 atoms, 16 k-points, bands at 5 k-points): 24 s on 16 vCPUs (AMD EPYC).", "r²SCAN+rVV10 single point with independent-particle optics (32 atoms, 60 k-points, 79 empty bands): 5.5 min on 4 vCPUs (AMD EPYC).", "r²SCAN+rVV10 single point with independent-particle optics (32 atoms, 60 k-points, 1 k-point for the optics, 55 empty bands): 13 s on 16 vCPUs (AMD EPYC).", "Together these used 32 vCPU-minutes."]}}